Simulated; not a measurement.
{"formula": "Ba9SrCa2", "space_group": "P4/mmm", "property": "Bader charges", "method": {"name": "r²SCAN, with Bader's analysis of the density", "program": "our DFT code", "known_error": "In our tests on over 100 crystals, our DFT code's and VASP's mean charges of an element differed by 0.01 e in the median, and by about 0.3 e at most, in perchlorates, where our DFT code's match a calculation with all the electrons."}, "notes": ["Sites are numbered by element in the order of the structure's list, and are given only where an element's atoms differ by 0.05 e or more.", "A Bader charge is not an oxidation state: in a salt it's usually smaller, and in an alloy it also counts how the atoms share the space.", "Our own script averages the atoms' charges, and gives any maximum of the density on a bond between two like atoms of a non-metal or metalloid to those atoms."], "caution": "Some of these results are doubtful; see the notes after them.", "structure": {"cell": {"a": 6.951, "c": 15.456}, "sites": [["Ba", "1a", 0, 0, 0], ["Ba", "2e", 0, 0.5, 0.5], ["Ba", "2g", 0, 0, 0.3351], ["Ba", "4i", 0, 0.5, 0.1717], ["Sr", "1c", 0.5, 0.5, 0], ["Ca", "2h", 0.5, 0.5, 0.3355]], "relaxed_in": "r²SCAN", "starting_structure": "a calculated one from the Alexandria database"}, "values": {"mean_charges_e": null}, "ground_state": {"method": "r²SCAN", "program": "our DFT code", "energy_above_hull_meV_per_atom": 19, "magnetic_order": "ferromagnetic", "kind_of_order_is_decided_in_this_method": false}, "notes_on_the_results": {"notes": ["A run for this analysis departs from the ground state's: a moment differs by 0.61 μB. So one of the two isn't converged, or they are in different states. For that reason its figures, which follow, don't count as the crystal's values.", "Bader charges, in e, as each element's mean: Ba +0.30, Sr −0.55 and Ca −1.06.", "Where an element's atoms differ, their charges by site are: Ba1 +0.09, Ba2 +0.52, Ba3 −0.01 and Ba4 +0.39.", "The atoms' regions have mean volumes, in Å³, of: Ba 56.8, Sr 75.1 and Ca 80.3.", "The remaining notes are on the crystal's structure and ground state.", "The magnetic order is undecided, since a rougher run with opposed spins, which are slight within the atomic spheres, ended near or below parallel spins and wasn't followed up. DFT often gives a metal weak moments that the real one lacks, so this one's may not be real."]}, "run_times": {"this_property": ["Our DFT code, r²SCAN single point with Bader charges, 2 runs (12 atoms, 128 k-points, spin-polarised): 4.4 to 4.7 min each on 16 vCPUs (AMD EPYC)."]}}